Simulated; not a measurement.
{"formula": "Ga4SbAs3", "space_group": "P-43m", "property": "Seebeck coefficient against doping and temperature", "of": {"carriers": "holes"}, "method": {"name": "Boltzmann equation at a constant relaxation time, on r²SCAN's bands with spin–orbit coupling and without rVV10", "program": "The DFT code and BoltzTraP2 26.3.1", "known_error": "In our tests on 18 doped crystals with gaps under 1 eV in r²SCAN, it missed 76 measured coefficients by 24 μV/K in the median, and nine in ten by under 100."}, "notes": ["BoltzTraP2 interpolated the bands from 83 k-points that symmetry leaves distinct, and misses further points near the edges by about 2 meV.", "The undoped values hang on the gap, and the coefficient above all on the assumption that electrons and holes have the same relaxation time. At 300 K they hold only for a perfect crystal, since a real one's defects can outnumber so few carriers.", "Each mass is that of one parabolic band with as many holes and the same conductivity or Seebeck coefficient. Those are of the holes alone, and count the undoped crystal's own among them.", "While one sign of carrier conducts, the coefficient depends on how the relaxation time changes with energy, and not on its length. The second set of values has scattering in proportion to the density of states, which in doped crystals missed measurements by more, nearly always falling short, and sometimes had the wrong sign.", "Doping only moves the Fermi level in the static crystal's bands, which is crude at 10²¹ per cm³. Phonon drag and polarons are left out, and whether the crystal can be so doped or so heated isn't calculated.", "The remaining notes are on the crystal's structure and ground state.", "The ground state's two gaps alone don't show whether spin–orbit coupling has inverted the bands.", "With spin–orbit coupling a gap in r²SCAN+rVV10 is usually too narrow, unless the bands are inverted, so it needn't be nearer the real one than the gap without."], "caution": "Some of these results are doubtful; see the notes after them.", "structure": {"cell": {"a": 5.764}, "sites": [["Ga", "4e", 0.2584, 0.2584, 0.2584], ["Sb", "1a", 0, 0, 0], ["As", "3c", 0, 0.5, 0.5]], "relaxed_in": "r²SCAN+rVV10", "starting_structure": "an ordered model of a disordered alloy, made by putting other elements into a structure from the Materials Project or the Crystallography Open Database and relaxing it with the learned potential PET-OMat"}, "values": {"net_doping_per_cm3": [1e+18, 1e+19, 1e+20, 1e+21], "seebeck_coefficient_microvolt_per_K": {"300 K": [415, 225, 85, 32], "600 K": [366, 326, 158, 63], "900 K": [-39, 341, 216, 92]}, "seebeck_coefficient_with_scattering_by_density_of_states_microvolt_per_K": {"300 K": [352, 168, 41, 8], "600 K": [-311, 192, 91, 20], "900 K": [-200, -170, 117, 34]}, "conductivity_over_relaxation_time_1e18_per_ohm_m_s": {"300 K": [0.076, 0.75, 6.8, 56], "600 K": [0.085, 0.7, 6.6, 55], "900 K": [0.36, 0.71, 6.3, 54]}, "undoped_seebeck_coefficient_microvolt_per_K": {"300 K": -433, "600 K": -205, "900 K": -136}, "undoped_seebeck_coefficient_with_scattering_by_density_of_states_microvolt_per_K": {"300 K": -551, "600 K": -264, "900 K": -174}, "undoped_conductivity_over_relaxation_time_1e18_per_ohm_m_s": {"300 K": 0.0012, "600 K": 0.084, "900 K": 0.43}, "undoped_carriers_of_each_sign_per_cm3": {"300 K": 1800000000000000.0, "600 K": 1.7e+17, "900 K": 1.2e+18}, "fermi_level_below_the_valence_band_top_eV": {"300 K": [-0.06, 0.01, 0.13, 0.43], "600 K": [-0.18, -0.05, 0.1, 0.42], "900 K": [-0.28, -0.14, 0.06, 0.41]}, "conductivity_mass_in_electron_masses": {"300 K": [0.37, 0.37, 0.41, 0.5], "600 K": [0.4, 0.41, 0.43, 0.51], "900 K": [0.43, 0.43, 0.45, 0.52]}, "seebeck_mass_in_electron_masses": {"300 K": [0.54, 0.55, 0.64, 1.1], "600 K": [0.63, 0.64, 0.71, 1.1], "900 K": [0.73, 0.73, 0.79, 1.1]}, "highest_power_factor_over_relaxation_time_1e10_W_per_m_K2_s": {"300 K": 5.8, "600 K": 22, "900 K": 46}, "doping_at_that_power_factor_per_cm3": {"300 K": 6e+20, "600 K": 1e+21, "900 K": 1e+21}, "seebeck_coefficient_at_that_power_factor_microvolt_per_K": {"300 K": 41, "600 K": 63, "900 K": 92}, "with_a_coefficient_of_at_least_100_microvolt_per_K": {"highest_power_factor_over_relaxation_time_1e10_W_per_m_K2_s": {"300 K": 4.9, "600 K": 20, "900 K": 45}, "doping_at_that_power_factor_per_cm3": {"300 K": 7e+19, "600 K": 3e+20, "900 K": 8e+20}, "seebeck_coefficient_at_that_power_factor_microvolt_per_K": {"300 K": 103, "600 K": 100, "900 K": 101}}, "gap_of_these_bands_eV": 0.35}, "ground_state": {"method": "r²SCAN+rVV10", "program": "dft", "energy_above_hull_meV_per_atom": 29, "magnetic_order": "none"}, "notes_on_the_results": {"notes": ["The undoped crystal's own electrons and holes change the coefficient by 10 μV/K or more up to 10¹⁸ per cm³ at 600 K and up to 10¹⁹ at 900 K, and the second set's often at heavier doping and lower temperature too. Those values, of which some even have their sign reversed, hang on the gap, and on giving electrons and holes the same relaxation time. r²SCAN usually makes a gap too narrow. HSE06 gives these bands a gap of 0.69 eV.", "The bands have a gap of 0.35 eV, against a gap of 0.49 eV without spin–orbit coupling.", "Within 0.3 eV of their top, the valence bands have maxima at Γ (one valley, shared by 2 bands).", "The highest power factor is sought among the dopings of 10¹⁷ to 10²¹ per cm³ that give the coefficient the carriers' own sign, and leave the Fermi level within 0.5 eV of the gap. At 600 and 900 K it is still rising at one of those limits. At 300, 600 and 900 K its coefficient is under 100 μV/K in size, so the carriers' own conduction of heat would leave a poor thermoelectric.", "The remaining notes are on the crystal's structure and ground state.", "In r²SCAN+rVV10, a gap as narrow as this crystal's is often half the real one, or less."]}, "run_times": {"this_property": ["r²SCAN single point, 2 runs (8 atoms): 6 s (54 k-points) and 8 s (256 k-points) on 4 vCPUs (AMD EPYC).", "r²SCAN single point with band energies, 2 runs (8 atoms, 128 k-points): 7 s (bands at 2 k-points) and 14 s (bands at 48 k-points) on 4 vCPUs (AMD EPYC).", "r²SCAN+SOC single point with band energies, 4 runs (8 atoms, 5×5×5 k-mesh): from 7 s (bands at 14 k-points) to 16 s (bands at 44 k-points) on 16 vCPUs (AMD EPYC), summing to 49 s.", "BoltzTraP2, band interpolation and Boltzmann transport (8 atoms, 14 bands, 83 irreducible k-points): 10 s on 4 vCPUs (AMD EPYC).", "BoltzTraP2, band interpolation and search for valleys (8 atoms, 14 bands, 83 irreducible k-points): 8 s on 4 vCPUs (AMD EPYC).", "Together these used 17 vCPU-minutes."]}}